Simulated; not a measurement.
{"formula": "Y3Al5O12", "space_group": "Ia-3d", "property": "sound speeds, the Debye temperature, and rough estimates of the thermal conductivity", "method": {"name": "Christoffel's equation for sound, starting from the crystal as relaxed in vdW-DF3-opt2", "program": "VASP 6.6.1", "run_in": "vdW-DF3-opt2", "by_quantity": ["Debye temperature, longitudinal speed of sound, transverse speed of sound: vdW-DF3-opt2, from the elastic constants"], "in_general": "The elastic constants, from strained cells in the ground state's own method, give the speeds and the Debye temperature. Cahill's model gives the conductivity of a glass, and Slack's formula a rough one for the crystal, with no scattering calculated and the anharmonicity guessed from Poisson's ratio. In our test on 51 measured crystals, with r²SCAN's elastic constants, Slack's was typically off by a factor of 2.6, either way. The ground state's own program gives the stresses. Our own scripts fit the elastic constants to them, and apply the published formulas."}, "structure": {"cell": {"a": 12.036}, "sites": [["Y", "24c", 0.125, 0, 0.25], ["Al", "16a", 0, 0, 0], ["Al", "24d", 0.375, 0, 0.25], ["O", "96h", 0.0304, 0.0512, 0.6489]], "relaxed_in": "vdW-DF3-opt2", "starting_structure": "a measured one from the Crystallography Open Database"}, "values": {"longitudinal_sound_speed_of_a_polycrystal_in_km/s": 8.43, "shear_sound_speed_of_a_polycrystal_in_km/s": 4.85, "Debye_mean_of_the_sound_speeds_in_km/s": 5.39, "highest_sound_speed_in_any_direction_in_km/s": 8.45, "lowest_sound_speed_in_any_direction_in_km/s": 4.81, "acoustic_impedance_of_a_polycrystal_in_MRayl": 38.1, "Debye_temperature_from_the_elastic_constants_in_K": 724, "least_lattice_thermal_conductivity_at_300_K_by_Cahill's_model_in_W/(m_K)": 1.49, "lattice_thermal_conductivity_at_300_K_by_Slack's_formula_in_W/(m_K)": 6.3}, "notes_on_the_results": {"notes": ["Sound, from the elastic constants by VASP's vdW-DF3-opt2: in a polycrystal 8.43 km/s lengthwise and 4.85 in shear, from a bulk modulus of 179 GPa, a shear modulus of 107 GPa and a density of 4.52 g/cm³. Its acoustic impedance is 38.1 MRayl.", "The three waves' speeds in km/s are 8.39, 4.89 and 4.89 along a. Over all directions they range from 4.81 to 8.45.", "Debye temperature: 724 K, from a mean speed of 5.39 km/s, which is over the single crystal's directions and weights the slowest waves most.", "Cahill's model gives 1.49 W/(m K) at 300 K for the conductivity that its lattice would have as a glass, which is roughly the least that it could have.", "Slack's formula gives 6.3 W/(m K) at 300 K, for 80 atoms in the primitive cell and a Grüneisen parameter of 1.51, which is only guessed from Poisson's ratio, 0.25. No scattering of phonons was calculated."]}, "run_times": {"this_calculation": ["The learned potential PET-OMat, finite-difference Hessian to precondition DFT's relaxation, 2 runs (80 atoms): 32 to 34 s each on 4 vCPUs (AMD EPYC).", "VASP, vdW-DF3-opt2 relaxation in a fixed cell for the elastic constants, 2 runs (80 atoms, 3×3×3 k-mesh): 1.9 h (9 steps) and 2.2 h (10 steps) on 32 vCPUs (AMD EPYC).", "Together these used 131 vCPU-hours."]}}